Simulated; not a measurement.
{"formula": "NiAuSe2", "space_group": "R-3m", "property": "electric field gradients and quadrupole couplings", "method": {"name": "r²SCAN", "program": "our DFT code", "known_error": "These runs use our DFT code's usual PAW data, as the ground state did."}, "notes": ["The gradients are for atoms at rest. Vzz is the tensor's principal value of largest size. A coupling is the size of eQVzz/h, for the isotope's tabulated quadrupole moment Q (Stone, IAEA, INDC(NDS)-0833, 2021).", "Spin–orbit coupling is left out, which can move the gradients at and beside Au. In our tests it moved some heavy elements' by next to nothing, and Bi's in Bi₂Se₃ by over half.", "The gradients are those of the magnetic state, whose order, uneven filling of the orbitals or slight distortion can give a site a gradient or an asymmetry that the structure's symmetry forbids. Where it makes a site's atoms differ, the largest is given. An NQR line leaves out the hyperfine field of that order, which would split it.", "The remaining notes are on the crystal's structure and ground state.", "Without a U, r²SCAN can turn an insulating sulfide or selenide with moments into a metal, as r²SCAN did GaV₄S₈ in our tests, though most such metals had no gap in HSE06 either.", "r²SCAN can give a metal moments that are too large, or that the real one lacks, and can choose the wrong order."], "caution": "Some of these results are doubtful; see the notes after them.", "values": {"sites": {"Ni": {"Vzz_1e21_V_per_m2": 2.4, "asymmetry": 0.0, "isotope": "61Ni", "quadrupole_coupling_size_MHz": 9.4, "highest_NQR_line_MHz": 4.7}, "Au": {"Vzz_1e21_V_per_m2": -39.5, "asymmetry": 0.0, "Vzz_axis": "along c (towards a neighbouring Se)", "isotope": "197Au", "quadrupole_coupling_size_MHz": 522, "highest_NQR_line_MHz": 261}, "Se": {"Vzz_1e21_V_per_m2": 2.74, "asymmetry": 0.0}}}, "structure": {"cell": {"a": 3.58, "c": 22.126}, "sites": [["Ni", "3a", 0, 0, 0], ["Au", "3b", 0, 0, 0.5], ["Se", "6c", 0, 0, 0.3906]], "relaxed_in": "r²SCAN", "starting_structure": "a calculated one from the Alexandria database"}, "ground_state": {"method": "r²SCAN", "program": "our DFT code", "energy_above_hull_meV_per_atom": 24, "magnetic_order": "antiferromagnetic"}, "notes_on_the_results": {"notes": ["By Löwdin's projections in our DFT code, Au's d orbitals hold 9.69 electrons, and dxy + dx²−y² − (dxz + dyz)/2 − dz² is +0.23, with z along the axis of Vzz. These counts move charge from anions to cations, so they compare only between sites with like neighbours, and to about 0.03 electron. A positive imbalance makes Vzz more positive, but uneven p orbitals, which aren't counted, often outweigh it.", "The gradient at Au is less sure than the known error says. Those of linear gold(I) were 11 to 38% too small, and those of square-planar gold(III) up to 1.9 mm/s off, most of all where the measured one is near zero.", "The gradient at Ni is less sure than the known error says. In our repeats of gradients over 0.3 × 10²¹ V/m² that passed our other checks, our DFT code's and VASP's sizes differed by over a quarter at 17 of 48 sites of Ni, against 4% of the sites of most other elements.", "At Ni and Se, a coarser mesh of k-points may change the gradient by up to a quarter, or by 0.04 × 10²¹ V/m² where it is small.", "The remaining notes are on the crystal's structure and ground state.", "The Ni ions lie on a symmetry axis and, by a rough count from the net moment, may have their d level partly filled, and no run started from a Jahn–Teller distortion that alternates from ion to ion. So r²SCAN could have missed a gap that needs such a distortion, or an order of the orbitals or charges."]}, "run_times": {"this_property": ["Our DFT code, r²SCAN single point with electric field gradients (8 atoms, 2,738 k-points, spin-polarised): 1.7 min on 16 vCPUs (Intel Xeon).", "Our DFT code, r²SCAN single point with electric field gradients on a coarser k-mesh as a check (8 atoms, 1,568 k-points, spin-polarised): 85 s on 16 vCPUs (Intel Xeon).", "Our DFT code, r²SCAN single point (8 atoms, 1,568 k-points, spin-polarised): 66 s on 16 vCPUs (AMD EPYC).", "Together these used 67 vCPU-minutes."]}}